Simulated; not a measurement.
{"series": "Knocking H, kicked with any ligands of its own, off Si(110), with one H on each top Si atom, along the normal, after a modification (1 in the cell, or 0.8 per nm²)", "what_changes": "the modifier, and with it the site", "about": "These values are gathered from the members' own records, and the series may have further members that aren't given here. A pair of members is compared in the methods that have both. The methods disagree on it if two put it in opposite orders, each by more than any stated margin, and it's otherwise too close to tell if one is within that margin. Signs are counted likewise. A percentage is null where the mean size is within the margin. Agreement between methods doesn't show that they're right.", "quantities": [{"quantity": "the least kick that takes it off, in eV", "methods_and_checks": ["Molecular dynamics in r²SCAN in VASP, on few k-points, with each threshold found to within 3%. Where surfaces are compared, each has one site, chosen for its few bonds to the host, and beside a foreign atom if any is. It needn't be the easiest site. A group's atoms all get the same velocity, and the threshold for a recoil of just one of them could be quite different. A sample was searched again in other functionals. Three thresholds in r²SCAN were checked against electron-beam damage. A threshold's largest part is the energy to free an atom, which was checked by 24 elements' cohesive energies, without zero-point or spin–orbit terms. In r²SCAN those are a mean of 0.36 eV (6%) off, and the differences between elements 0.51 eV (25%), of which 94% have the right sign. The three thresholds meet the marks that were set beforehand, but those differences miss theirs, of 20%, so a comparison between elemental solids is rough."], "members": [{"member": "added HCl: H from atom 85, with 1 bond to Si", "r²SCAN": 3.77}, {"member": "added HF: H from atom 76, with 1 bond to Si", "r²SCAN": 3.9}]}, {"quantity": "the frozen removal energy, in eV", "methods_and_checks": ["In VASP, on few k-points. The energy to take the kicked atoms far away with every atom frozen, theirs and the slab's, as single points on the r²SCAN structure. The slab and the free atoms are each neutral, and each the lowest that a few starting spins led to. The other methods start from r²SCAN's electronic states, and only rVV10 has long-range dispersion. Nothing relaxes, so it's more than a desorption energy. It can't be measured."], "members": [{"member": "added HCl: H from atom 85, with 1 bond to Si", "r²SCAN": 3.64, "r²SCAN+rVV10": 3.65, "PBEsol": 3.65, "RPBE": 3.48, "HSE06": 3.63}, {"member": "added HF: H from atom 76, with 1 bond to Si", "r²SCAN": 3.69, "r²SCAN+rVV10": 3.71, "PBEsol": 3.67, "RPBE": 3.51, "HSE06": 3.67}], "agreement": {"margin": 0.1, "all methods": {"on_each_member's_sign": {"agree": 2, "disagree": 0}, "on_each_pair's_order": {"agree": 0, "disagree": 0, "too_close_to_tell": 1}}, "r²SCAN+rVV10 against r²SCAN": {"on_each_member's_sign": {"agree": 2, "disagree": 0}, "on_each_pair's_order": {"agree": 0, "disagree": 0, "too_close_to_tell": 1}, "mean_difference": 0.015, "mean_absolute_difference_as_percent_of_the_mean_size": 0.4, "mean_absolute_difference_in_changes_between_members_as_percent_of_their_mean_size": null}, "PBEsol against r²SCAN": {"on_each_member's_sign": {"agree": 2, "disagree": 0}, "on_each_pair's_order": {"agree": 0, "disagree": 0, "too_close_to_tell": 1}, "mean_difference": -0.005, "mean_absolute_difference_as_percent_of_the_mean_size": 0.4, "mean_absolute_difference_in_changes_between_members_as_percent_of_their_mean_size": null}, "RPBE against r²SCAN": {"on_each_member's_sign": {"agree": 2, "disagree": 0}, "on_each_pair's_order": {"agree": 0, "disagree": 0, "too_close_to_tell": 1}, "mean_difference": -0.17, "mean_absolute_difference_as_percent_of_the_mean_size": 4.6, "mean_absolute_difference_in_changes_between_members_as_percent_of_their_mean_size": null}, "HSE06 against r²SCAN": {"on_each_member's_sign": {"agree": 2, "disagree": 0}, "on_each_pair's_order": {"agree": 0, "disagree": 0, "too_close_to_tell": 1}, "mean_difference": -0.015, "mean_absolute_difference_as_percent_of_the_mean_size": 0.4, "mean_absolute_difference_in_changes_between_members_as_percent_of_their_mean_size": null}}}]}